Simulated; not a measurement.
{"formula": "PtGe", "space_group": "C2/m", "property": "plasma frequency and Fermi velocity", "method": {"name": "r²SCAN", "program": "The DFT code and BoltzTraP2 26.3.1", "known_error": "In our tests on 28 metals, its plasma frequencies missed the measured ones by 13% in the median and were mostly too high, most of all in the magnets Fe and FeSn, at 1.7 and 2.6 times the measured."}, "notes": ["BoltzTraP2 interpolated the bands from 3128 irreducible k-points. The sums over the Fermi surface are at 300 K, without spin–orbit coupling. The plasma frequency is Drude's, unscreened. All electrons are taken to have one mean free path λ, which isn't calculated. Correlations that make electrons heavier are left out."], "structure": {"cell": {"a": 13.502, "b": 3.736, "c": 5.675, "beta": 108.46}, "sites": [["Pt", "2a", 0, 0, 0], ["Pt", "2c", 0, 0, 0.5], ["Pt", "4i", 0.2486, 0, 0.3077], ["Ge", "4i", 0.1695, 0, 0.8505], ["Ge", "4i", 0.4093, 0, 0.6865]], "relaxed_in": "r²SCAN", "starting_structure": "a calculated one from the Alexandria database"}, "values": {"plasma_frequency_eV": 5.44, "rms_fermi_velocity_1e5_m_per_s": 7.83, "resistivity_times_mean_free_path_1e-16_ohm_m2": 14.1, "lowest_plasma_frequency_eV": 3.65, "highest_plasma_frequency_eV": 6.22, "resistivity_times_mean_free_path_along_best_axis_1e-16_ohm_m2": 11.1, "resistivity_times_mean_free_path_along_worst_axis_1e-16_ohm_m2": 29.3}, "ground_state": {"method": "r²SCAN", "program": "dft", "energy_above_hull_meV_per_atom": 100, "magnetic_order": "none"}, "notes_on_the_results": {"notes": ["The plasma frequency is 6.22 eV along b, 6.07 at 11° from the normal to the bc plane and 3.65 at 11° from c, with a root mean square of 5.44. On their own k-mesh, these sums have 0.31 states per eV and atom at the Fermi level.", "The resistivity times λ is 11.1 × 10⁻¹⁶ Ω m² along b, 11.2 at 11° from the normal to the bc plane and 29.3 at 11° from c, with a harmonic mean of 14.1.", "The remaining notes are on the crystal's structure and ground state.", "The crystal lies 100 meV per atom above another structure of this formula, a measured one (COD 2107071) in space group Pnma."]}, "run_times": {"this_property": ["r²SCAN single point with band energies, 8 runs (8 atoms, 405 k-points): from 9 s (bands at 432 k-points) to 29 s (bands at 1,564 k-points) on 16 vCPUs, summing to 2.3 min.", "BoltzTraP2, band interpolation and Boltzmann transport, 4 runs (8 atoms, 4 bands): from 8 s (168 irreducible k-points) to 59 s (3,128 irreducible k-points) on 4 vCPUs (AMD EPYC), summing to 90 s.", "Together these used 42 vCPU-minutes."]}}